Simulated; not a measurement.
{"formula": "LaP2", "space_group": "Cc", "property": "large polarons", "method": {"name": "r²SCAN, by Fröhlich's model and Feynman's solution of it, from the band masses, the Born charges and the vibrations at Γ", "program": "dft", "known_error": "In our tests on six simple semiconductors and halides, the electrons' coupling lay within 20% of the value that follows from measurements in five (listed by Devreese, arXiv:cond-mat/0004497) and was half of it in CuCl (whose measured phonon we took from memory), and holes, edges of d or f bands and compounds of Pb, Bi or Po weren't tested."}, "notes": ["Masses are in electron masses, at the polar phonons' energy from each band edge, and α is the Fröhlich coupling. The model leaves out short-range forces, which can trap a carrier whatever its α.", "Here k is in the reciprocal vectors of the cell that is given."], "caution": "Some of these results are doubtful; see the notes after them.", "structure": {"cell": {"a": 12.598, "b": 14.034, "c": 8.881, "beta": 134.65}, "sites": [["La", "4a", 0, 0.0376, 0], ["La", "4a", 0.1036, 0.4572, 0.9107], ["La", "4a", 0.1766, 0.2279, 0.7529], ["La", "4a", 0.3802, 0.1919, 0.5569], ["P", "4a", 0.0639, 0.1332, 0.3556], ["P", "4a", 0.2046, 0.3794, 0.3185], ["P", "4a", 0.294, 0.1289, 0.1459], ["P", "4a", 0.3135, 0.0346, 0.9538], ["P", "4a", 0.3213, 0.3722, 0.6552], ["P", "4a", 0.3954, 0.3691, 0.105], ["P", "4a", 0.4619, 0.2443, 0.3068], ["P", "4a", 0.4652, 0.1152, 0.9607]], "relaxed_in": "r²SCAN", "starting_structure": "a measured one from the Crystallography Open Database"}, "values": {"electron_frohlich_coupling": 0.52, "electron_polaron_binding_meV": 15, "electron_polaron_mass_m_e": 0.68, "hole_frohlich_coupling": 0.555, "hole_polaron_binding_meV": 16, "hole_polaron_mass_m_e": 0.8, "mean_longitudinal_polar_phonon_meV": 29}, "ground_state": {"method": "r²SCAN", "program": "dft", "energy_above_hull_meV_per_atom": 0, "magnetic_order": "none"}, "notes_on_the_results": {"notes": ["ε∞ is 13.54 and ε₀ is 22.4, and 1/ε∞ − 1/ε₀, as a mean over directions, is 0.0293. The longitudinal polar modes that screen most lie between 20 and 35 meV.", "Electrons, at the zone-boundary point k = (0, 1, 0): the conductivity mass is 0.62, and α uses ⟨√m⟩² = 0.64. Summed over the polar modes, α is 0.52, and with a mean phonon of 28 meV the length √(ħ/2mω) is 14.4 Å. The polaron is bound by 14.9 meV, and its mass is 0.68.", "Holes, at Γ: the conductivity mass is 0.72, and α uses ⟨√m⟩² = 0.73. Summed over the polar modes, α is 0.55, and with a mean phonon of 29 meV the length √(ħ/2mω) is 13.5 Å. The polaron is bound by 15.9 meV, and its mass is 0.80.", "With so narrow a calculated gap, ε∞ and a light band's mass can be far off, and the polarons' values with them.", "The remaining notes are on the crystal's structure and ground state.", "At its size, the gap in r²SCAN is typically 20 to 40% too narrow, by our tests, and can be under half the real one."]}, "run_times": {"this_property": ["r²SCAN DFPT Γ-point phonons, permittivity and Born charges with their ground state (24 atoms, 48 k-points, further k-points of its own for the field's response): 2.6 min on 16 vCPUs (AMD EPYC).", "r²SCAN single point with band energies, 2 runs (24 atoms, 48 k-points, bands at 105 k-points): 60 to 68 s each on 16 vCPUs (AMD EPYC).", "Together these used 76 vCPU-minutes."]}}